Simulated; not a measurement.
{"formula": "Mg2HfTi", "space_group": "R3m", "property": "optical response and colour of a metal", "method": {"name": "r²SCAN", "program": "dft", "known_error": "In our tests on 21 metals, its reflectance near 633 nm missed the measured one by 4 percentage points in the median, but by 19 to 28 in copper, TiN and AuAl₂, and in an earlier test by 38 in VN."}, "notes": ["The spectrum is that of independent particles, without local fields or spin–orbit coupling. The free electrons' damping isn't calculated, but taken as 0.1 eV. The transitions between bands are smeared by 0.1 eV, and their lifetimes, which would smooth peaks and dips, are left out.", "A reflectance is a flat surface's at normal incidence, and the colour is that of its mirror reflection in daylight. They and ε are means over polarisations. The film is free-standing and has that mean ε, and the sunlight is AM1.5G. The sphere is far smaller than the wavelength, and a value for a range is a mean over photon energy.", "The lowest plasmon is taken as the first energy at which ε₁ rises through zero with an ε₂ under 2, or under 5 if that zero is sharp. The strongest peak of energy loss can lie far higher. Over 8 eV ε₁ often grazes zero, so the plasmon can be many eV wide, and another zero could have counted. Its energy hasn't been tested against measurement."], "values": {"unscreened_plasma_energy_of_free_electrons_eV": 3.05, "least_unscreened_plasma_energy_over_polarisations_eV": 1.88, "polarisation_of_plasmon_and_onset": "across c", "lowest_plasmon_eV": 14.33, "interband_onset_eV": null, "reflectance_percent": {"450 nm": 66, "550 nm": 75, "633 nm": 70, "650 nm": 70}, "permittivity_at_633_nm": {"ε1": -14, "ε2": 34}, "interband_ε2": {"0.5 eV": 35, "0.75 eV": 65, "1 eV": 51, "1.25 eV": 61, "1.5 eV": 49, "2 eV": 32, "3 eV": 10, "5 eV": 4.0}, "plasmonic_quality_−ε1/ε2_at_633_nm": 0.42, "colour_CIELAB": {"L*": 89, "a*": -5, "b*": 5, "C*": 7}, "sunlight_absorbed_by_an_opaque_piece_percent": 32, "daylight_through_a_10_nm_film_percent": 15, "width_of_hyperbolic_range_eV": 0.0, "absorption_of_a_small_sphere_in_water_um2_per_um3": {"400 to 700 nm": 13, "700 to 1350 nm": 2.9}, "mean_interband_ε2_from_800_to_2500_nm": 56}, "structure": {"cell": {"a": 3.115, "c": 30.146}, "sites": [["Mg", "3a", 0, 0, 0], ["Mg", "3a", 0, 0, 0.4204], ["Hf", "3a", 0, 0, 0.5786], ["Ti", "3a", 0, 0, 0.8366]], "relaxed_in": "r²SCAN", "starting_structure": "a calculated one from the Alexandria database"}, "ground_state": {"method": "r²SCAN", "program": "dft", "energy_above_hull_meV_per_atom": 84, "magnetic_order": "none"}, "notes_on_the_results": {"notes": ["The free electrons' plasma energy is 3.05 eV (3.5 across c and 1.9 along c). The plasmon is given for light polarised across c, where the crystal conducts best. That polarisation's ε₁ first rises through zero at 0.46 eV, but with an ε₂ of 44 that is too damped to count as a plasmon. The lowest zero that is sharp, or has little loss, is the plasmon at 14.33 eV.", "Up to 8 eV, the mean ε₂ of the transitions between bands has local peaks of 65 at 0.8 eV and 65 at 1.3 eV. For light polarised across c, the ε₂ of the transitions between bands is already over 1 at 0.3 eV, the lowest energy that is looked at, so no onset is given. A clear window, in which it stays under 1 just above the plasmon, is looked for only where the plasmon lies under 5 eV.", "At 633 nm, depending on the polarisation, it reflects 68% across c and 75% along c, a contrast of 8 points by the unrounded values.", "The absorption of a small sphere of it in water has no strong, clear peak between 0.5 and 5 eV, but rises to 129 μm² per μm³ by 5 eV. The sphere's plasmon needs ε₁ near −3.5 and a small ε₂.", "From 0.3 eV, the lowest energy that is looked at, to 0.45 eV, ε₁ is negative for one polarisation and positive for another. But to count as hyperbolic it has to be larger in size than ε₂ in both, and no such range is 0.05 eV wide. Within that stretch it comes nearest at 0.30 eV, where ε is −75 + 81i across c and 47 + 33i along c."]}, "run_times": {"this_property": ["r²SCAN single point with independent-particle optics (4 atoms, 784 k-points, 66 bands, k·p interpolation between the k-points): 37 s on 4 vCPUs (AMD EPYC)."]}}